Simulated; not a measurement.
{"film": "Mo5Si3", "face": "Mo₅Si₃(110)", "precursor": "MoO2Cl2", "co_reactants": ["SiHCl3", "H2"], "about": "A calculated cycle of thermal atomic layer deposition (ALD), in growth on one face of the film itself, so it says nothing of nucleation on another material. Its values are calculated, and use a measurement only where they say so. The precursor and the process may never have been tried, and volatility wasn't calculated. * marks an adsorbed species, (g) a gas and (s) a solid. Formulas show which atoms are joined, and no multiple bonds.", "caveat": "In rev-vdW-DF2's tests of this slab with Cl, CO and an adatom, a finer k-mesh than the energies' moved an energy of adsorption by up to 0.01 eV (0.7%), a wider cell (where the site was the same) by 0.010 eV (0.5%), and more held layers by 0.11 eV (5.8%), where the percentages are of those energies' mean size.", "series": ["Thermal ALD on Mo₅Si₃(110) with SiHCl3 and then H2, in which the metal's precursor changes", "Thermal ALD on Mo₅Si₃(110) from MoO2Cl2, in which the co-reactant changes", "Thermal ALD from MoO2Cl2 and SiHCl3 and then H2, in which the film or its face changes"], "conditions": "MoO2Cl2 at 10 Pa for 2 s, then SiHCl3 at 100 Pa for 10 s, then H2 at 100 Pa for 10 s, each followed by 5 s in vacuum.", "method": {"slab": "The slab was cut from the crystal at rev-vdW-DF2's lattice (a = 9.661, c = 4.905 Å), and is 6.8 Å thick, with its lowest 39% of atoms held and Si outermost. In rev-vdW-DF2 it had the lowest surface energy of 18 endings of 3 low-index faces that aren't polar, each in its smallest cell, at chemical potentials midway between those of the film's equilibria with its two neighbouring solids.", "dft": "Plane-wave PAW DFT in our DFT code. Each adsorbed fragment and each step was calculated alone on a slab about 11 to 14 Å wide. Learned potentials proposed poses and paths, and rev-vdW-DF2 gave the structures and the adsorbates' harmonic vibrations. r²SCAN+rVV10, optB88-vdW and RPBE are single points on those. optB88-vdW is close kin to rev-vdW-DF2, so their agreement shows little. RPBE has no dispersion, and can leave a molecule unbound on those structures, which acts as a false barrier to its landing, so its kinetics means little for bulky precursors.", "network": "The steps were listed by rule: the loss of each ligand, the scissions of small fragments, chosen transfers of H and of ligands, and the ways to volatile products. A step outside that list may be faster. A metal complex or silane that any of our cycles doses is taken only in the pose in which it lands, even where a step makes it on the face. Some have a form that is lower by 0.2 to about 2 eV, so such a step can be far too slow.", "rates": "Harmonic transition-state theory, on the adsorbates' own modes less a saddle's lowest, with those under 50 cm⁻¹ raised to that, and ideal gases with their full entropy. There's no tunnelling, and equivalent paths count once. Diffusion and a molecule's landing in its adsorbed state are assumed to have no barrier. An atom joins or leaves a solid, with no barrier, as a bare adatom. On a flat face a lone one usually lies well above the solid, so the last ligand may leave more easily at a real step or island. A metal atom can also do so with one of the face's O, as at a kink, and in a further run with one halogen. Either can give etching, which may or may not be real. Where DFT's layers of a compound film's own elements, or of Al or Zn, gather into islands, atoms also pass straight between those and the solids, which can speed etching as well as growth, though a step's values are a lone adatom's. Other atoms first have to leave theirs.", "simulation": "Our own mean-field rate equations, with 15 sites a nm² and nothing fitted to measurements, ran from the clean face for up to 100 cycles. Residues can go on building up for thousands, so even a growth that isn't marked as still changing may later fall, or stop. By-products never return, one with a metal, Si or B but no C or H leaves no faster than its vapour pressure in that functional allows (where it isn't also a reactant, and the calculated solids and 100 Pa of O2 can make it up; RPBE's is often many powers of ten above the others', and can give false etching), and the face keeps its structure. In a cycle, residues stay on top and block the face, and a solid that their chemical potentials favour is only noted. The precursor was also run by itself, on the steps that all its cycles on this face share, and once more with its metal's carbides, nitrides, oxides and phosphides free to grow and one atomic layer of the film within reach. Any carbon of its own can also become graphite, with no barrier, in a third such run, and in no other. In those three its own O, and its N except on a nitride, are crowded as its other fragments are. No other solid has a surface of its own, so the model can miss the growth of an oxide that ends a real window. The cycles ended sooner only where they repeated exactly, or were very slow to integrate. Any others are marked as still changing if their deposit varied by over 5% plus 0.005 atoms a nm² in the last 30, unless they swing. A swing's mean can depend on the time steps. The metal and each calculated compound of the film's two elements can grow, with no barrier to nucleation or to mixing, though a bare metal atom reaches a compound only through its pure solid, and one atomic layer of the earlier film can react in each cycle, or in the whole of a reactant's run by itself. Many windows rest on that depth. Si or B that nothing takes up stays adsorbed, so its dose limits itself by assumption. Bare foreign adatoms that are under 1e-20 a site name no solid, unless the face also holds islands of them, or bare carbon chains.", "crowding": "A fragment's binding weakens as in DFT's layers of it, or of one with the same two or more atoms other than H, and steeply beyond the densest, which a small cell can make too sharp for a large ligand. Any other, and NH3, is raised by the layer's spreading pressure times its van der Waals footprint, and if it's volatile by at most its binding. Any attraction in DFT's layers is left out, unless single atoms gather into islands. A gas with a calculated vapour pressure counts as volatile above 1e-4 Pa, a sharp switch that can itself start or stop the growth. Only this cycle's own layers lend their curves, so another cycle on this face may crowd the same fragment differently. A molecule that may lie on top of the layer takes almost no room, so one that evaporates slowly can pile up past a layer. A metal complex's saddle is raised as its reactants are, and any other by the mean of its two sides. There are no hydrogen bonds between unlike species, so NH3 and H2O are hindered too much. In 5678 of our rev-vdW-DF2 calculations of a fragment or a saddle in a layer of another, made after this rule was chosen, the mean rise was 0.52 eV, and 0.80 eV by this rule, whose mean error was 0.50 eV (77% of the rises' mean size). 40% of those layers were of O, CO, Cl or F, and 75% on pure metals. A full layer can jam, since a step's products need their whole size in it, which can give a false lack of growth. Growth can be very sensitive to those sizes: making one residue 7% smaller cut one cycle's a hundredfold, and giving fragments that differ only in H their own sizes, in place of one, moved some onsets by over 200 K, in several functionals alike. The model also assumes that H crowds only H, that bare metal atoms crowd only each other, that a co-reactant's own O, N, halogen, Si, B, Al or Zn species crowd only each other (but for O beside a halide or oxide precursor), and that all the rest crowd each other. In DFT's layers those groups do crowd each other. The assumption stands in for a real layer's defects and for reactions on top of it, so the groups' amounts can add up to more than a real face holds. One further run has a single group."}, "checks_against_measurements": ["This model missed our pass mark against published processes (70% of each outcome right, and temperatures within 50 K, better than guessing their median and 75% in order). So did an earlier version, whose cases guided its changes. It ran at its own doses, on flat faces, and is fitted to no case, but wasn't built blind to any. Growth counted, self-limited or not, at any temperature that the paper tried, unless one foreign solid stayed favoured. The figures are rev-vdW-DF2's. Its new cases are too few for a pass. Of 6 processes that grew the metal, it grew it in 3, but all of those are just old cases with one more dose. In 6 that grew an oxide or a nitride, it grew no metal, but nothing else either. For 7 precursors, its temperatures of decomposition were a mean 219 K from the published ones (42% of the absolute temperature; +162 K with its sign), or 120 K (23%; +40 K) if their carbon can become graphite, against 85 K for guessing their median. Many of the published ones are only upper bounds, and one is disputed. On the old cases, which are no test of the changes, it grew the metal in 19 of the 24 that did (RPBE in 4, and rev-vdW-DF2 in 2 if every adsorbate crowds every other), and wrongly in 3 of the 11 that didn't. It was off by 78 K (16%; +58 K) in 18 lowest reported temperatures of growth, against 47 K for guessing, and by 267 K (50%; +255 K) in 8 of decomposition, or 126 K (24%; +37 K) with graphite, against 86 K. Temperatures outside 50 to 650 °C count as those ends, and without graphite 9 of the 15 precursors didn't decompose below 650 °C. Most of the processes that grew the metal burn the ligands of Ru, Rh or Ir, and none confirms the model's growth from a chloride, or of a silicide or an aluminide.", "The model also missed our pass mark on published processes for Co, Cu, Ni, Pt, W and four nitrides, with no silicide or aluminide among them. They were listed beforehand, but the model was then changed after runs on closely related cycles, and a few weren't calculated. In rev-vdW-DF2 it grew the metal in 13 of 15 that did (7 if every adsorbate crowds every other, and 4 in RPBE), though two of those were only a Cu precursor's own decomposition. The count stayed at 13 until more of nitrogen's steps were added, which made it 14, but that came after these results had been seen, so the gain is no test. It grew the metal in just 2 of 12 more that had been set aside as poorer tests. It grew a conducting nitride in 2 of 10 that did, and only from 450 °C. Of 28 that gave an oxide, another nitride or nothing, it wrongly grew the conductor in 11 (4 with that crowding), and nothing in 14. With O₂ or O₃ as the only co-reactant, all 12 processes of Co, Cu, Ni and W really gave oxides, but it gave the metal in 7. It was off by a mean 122 K (23% of the absolute temperature; +89 K with its sign) in 11 lowest reported temperatures of growth, most of all on the nitrides, against 79 K for guessing their median. In 11 temperatures of decomposition, many only bounds and none on Cu or Ni, it was off by 264 K (51%; +264 K), or 135 K (26%; +84 K) with graphite, against 66 K. Those figures count as 650 °C the 2 that didn't grow below that, and the 7 that didn't decompose (1 with graphite).", "Against the tabulated enthalpies of 26 whole reactions of 12 precursors (halides, carbonyls and RuO₄), for each molecule of precursor, the mean absolute error was 1.57 eV (47% of the mean size) in rev-vdW-DF2, 1.59 (47%) in r²SCAN+rVV10, 1.94 (57%) in optB88-vdW and 1.76 (52%) in RPBE. Every one was too far uphill in every method, so the methods' spread doesn't show this error. VASP repeated three of them in all but RPBE, and was a further 0.05 to 0.36 eV uphill (2% to 13% of the error). In rev-vdW-DF2, 93 differences between them of over 0.3 eV (5.1 on average) were 15% off, and 95% had the right sign. So rev-vdW-DF2 missed our pass mark (0.5 eV and 15%). For 3 that burn two precursors' ligands, the mean absolute error was 5.53 eV (8.9% of the mean size) in rev-vdW-DF2, 4.46 (7.1%) in r²SCAN+rVV10, 5.67 (9.1%) in optB88-vdW and 4.88 (7.8%) in RPBE. So rev-vdW-DF2 missed our pass mark (the same).", "Against 15 barriers of small molecules on Ru, Rh, Ir and NiAl, derived from measurements (three are those of functionals that match molecular beams, one of them RPBE), the mean absolute error was 0.41 eV (46% of the mean size) in rev-vdW-DF2, 0.50 (55%) in r²SCAN+rVV10, 0.35 (39%) in optB88-vdW and 0.16 (18%) in RPBE. On average rev-vdW-DF2 put the 7 from the gas 0.56 eV (77%) too low, the 5 splittings on the surface 0.29 eV (31%) too low and the 3 recombinations 0.28 eV (22%) too high. In rev-vdW-DF2, 29 differences between them of over 0.2 eV (0.87 on average) were 58% off, and 86% had the right sign. So rev-vdW-DF2 missed our pass mark (0.2 eV and 25%, with differences under 50% off and 85% right in sign). RPBE met it. Trends between faces are barely tested. No measured case had a halogen, a precursor or a large ligand, or was on Mo or a silicide.", "Against 9 binding energies of H, O and small molecules on Ru, Rh and Ir, derived from measurements, the mean absolute error was 0.33 eV (29% of the mean size) in rev-vdW-DF2, 0.49 (43%) in r²SCAN+rVV10, 0.33 (29%) in optB88-vdW and 0.29 (25%) in RPBE. In rev-vdW-DF2, all of them were too strong. RPBE's error is mostly that of NH₃ and two alkanes, which it binds too weakly or not at all. In rev-vdW-DF2, 7 differences between them of over 0.2 eV (0.61 on average) were 25% off, and 100% had the right sign. So rev-vdW-DF2 missed our pass mark (0.2 eV and 25%, with differences under 50% off and 85% right in sign). Trends between faces are barely tested. No measured case had a halogen, a precursor or a large ligand, or was on Mo or a compound."], "this_network": {"fragments": 48, "steps": {"with a saddle": 69, "with no saddle on their lowest proposed path": 2, "with an estimated top": 6, "dropped, since a fragment of theirs falls apart by itself": 1}, "layers": 9}, "how_steps_are_given": "Each functional's list is the reaction energy and the barrier (electronic, in eV), and log10 of the rate constant per second at 200, 300 and 400 °C. All are for the bare face, and count from reactants that lie apart, so crowding changes them. A rate is the constant times each reactant's coverage, and a landing's is for one site at its dose's pressure. The bonds and the prefactor are rev-vdW-DF2's, and the prefactor goes with the electronic barrier at 300 °C. The lists of fastest steps rank only scissions, chosen transfers and desorption, and not additions or most other reverse steps, which may be faster.", "cycle": {"simulation": "rev-vdW-DF2's at 400 °C", "outcome": "no growth of Mo5Si3, with solid SiO2 favoured", "route": "A closed route for one unit of film, which doesn't run at any useful rate. It's pieced together from the commonest steps in any of that simulation's cycles, with a preference for taking up a co-reactant and for ordinary by-products. On balance this route takes up no H2.", "net": {"reaction": "5 MoO2Cl2(g) + 32 SiHCl3(g) → Mo5Si3(s) + 19 SiCl4(g) + 10 SiCl3OH(g) + 11 H2(g)", "electronic energy, and free energy at 200, 300 and 400 °C with each gas at 1 bar, in eV": {"rev-vdW-DF2": [-16.51, -15.27, -15.13, -15.01], "r²SCAN+rVV10": [-19.07, -17.83, -17.69, -17.57], "optB88-vdW": [-14.79, -13.55, -13.41, -13.29], "RPBE": [-11.39, -10.15, -10.02, -9.89]}, "agreement": "The functionals agree on the sign at 300 °C, where they differ by up to 7.67 eV, or 55% of its mean size.", "by_other_methods": {"about": "Enthalpy at 298 K, partly from measurement. The gases and the solid's free atoms are in each method, in Gaussians, with rev-vdW-DF2's vibrations. The atoms condense by their elements' measured enthalpies of sublimation (CRC Handbook, 2000), and a compound forms from its elements in rev-vdW-DF2. It has no spin–orbit coupling, whose lowering of a heavy atom would put deposition further downhill. No rate or simulation uses it. Against the tabulated enthalpies of 12 reductions of gaseous halides and oxides by H₂, the mean absolute error was 0.46 eV (20% of the mean size) in ωB97M-V, 0.55 (23%) in ωB97M(2) and 0.35 (15%) in CCSD(T). So ωB97M-V missed our pass mark (0.5 eV and 15%). On the 26 reactions by which the slabs' methods were checked, the mean absolute error was 0.72 eV (21% of the mean size) in ωB97M-V, 0.85 (25%) in ωB97M(2) and 0.32 (9.4%) in CCSD(T). On the 3 that burn ligands, the mean absolute error was 1.68 eV (2.7% of the mean size) in ωB97M-V, 1.68 (2.7%) in ωB97M(2) and 0.32 (2.1%) in CCSD(T) (on the 1 that gave a value). No scored case had Rh or Ir.", "enthalpy_at_25_°C_eV": {"CCSD(T)": -24.11, "ωB97M-V": -26.52, "ωB97M(2)": -21.31}}}, "doses": [{"dose": "MoO2Cl2", "sum": "5 Mo5Si3(s) + 5 MoO2Cl2(g) → 10 Mo3Si(s) + 5 SiCl2* + 10 O*", "steps": [{"step": "MoO2Cl2(g) → MoO2Cl2*", "times": "5", "rev-vdW-DF2": [-2.66, 0.0, 3.8, 3.7, 3.7], "r²SCAN+rVV10": [-3.02, 0.0, 3.8, 3.7, 3.7], "optB88-vdW": [-2.56, 0.0, 3.8, 3.7, 3.7], "RPBE": [-0.7, 0.0, 3.8, 3.3, 2.5]}, {"step": "MoO2Cl2* → MoO2Cl* + Cl*, with no saddle by assumption", "times": "5", "note": "Many starts of MoO2Cl2* fell apart as they relaxed on the learned potential PET-MAD, so the simulation lets it split and rejoin with no saddle, beside any path that has one. DFT didn't test that.", "reaction_energy_eV": {"rev-vdW-DF2": -0.79, "r²SCAN+rVV10": -0.76, "optB88-vdW": -0.82, "RPBE": -0.85}}, {"step": "MoO2Cl* → MoOCl* + O*", "times": "5", "rev-vdW-DF2": [-0.35, 0.42, 9.6, 10.4, 10.9], "r²SCAN+rVV10": [-0.39, 0.48, 8.9, 9.8, 10.4], "optB88-vdW": [-0.36, 0.37, 10.1, 10.8, 11.2], "RPBE": [-0.32, 0.12, 12.7, 12.9, 13.1], "bonds_at_the_saddle": "Mo–O 2.73 Å", "log10_prefactor": 14.0}, {"step": "MoOCl* → MoO* + Cl*", "times": "5", "note": "Its lowest proposed path only rose, with no saddle, so the barrier is a lower bound for that path.", "rev-vdW-DF2": [0.12, 0.19, 10.5, 10.9, 11.1], "r²SCAN+rVV10": [0.19, 0.21, 10.4, 10.7, 11.0], "optB88-vdW": [0.1, 0.17, 10.7, 11.0, 11.3], "RPBE": [-0.26, 0.14, 11.1, 11.3, 11.5], "log10_prefactor": 12.6}, {"step": "MoO* → Mo(s) + O*, as at a kink, with no saddle by assumption", "times": "5", "reaction_energy_eV": {"rev-vdW-DF2": -1.42, "r²SCAN+rVV10": -1.5, "optB88-vdW": -1.4, "RPBE": -0.92}}, {"step": "3/4 Mo5Si3(s) → 5/4 Mo3Si(s) + Si*", "times": "20/3", "reaction_energy_eV": {"rev-vdW-DF2": 0.93, "r²SCAN+rVV10": 1.01, "optB88-vdW": 0.9, "RPBE": 0.94}}, {"step": "3 Mo(s) + Si* → Mo3Si(s)", "times": "5/3", "reaction_energy_eV": {"rev-vdW-DF2": -1.43, "r²SCAN+rVV10": -1.61, "optB88-vdW": -1.33, "RPBE": -1.43}}, {"step": "Cl* + Si* → SiCl*", "times": "5", "rev-vdW-DF2": [0.14, 1.08, 1.7, 3.7, 5.1], "r²SCAN+rVV10": [0.13, 1.22, 0.1, 2.4, 4.0], "optB88-vdW": [0.09, 1.03, 2.2, 4.1, 5.4], "RPBE": [-0.01, 0.91, 3.4, 5.1, 6.3], "bonds_at_the_saddle": "Si–Cl 2.17 Å", "log10_prefactor": 13.1}, {"step": "SiCl* + Cl* → SiCl2*", "times": "5", "rev-vdW-DF2": [0.33, 1.11, 1.0, 3.1, 4.5], "r²SCAN+rVV10": [0.36, 1.24, -0.3, 1.9, 3.6], "optB88-vdW": [0.3, 1.1, 1.1, 3.2, 4.6], "RPBE": [0.22, 1.1, 1.1, 3.1, 4.6], "bonds_at_the_saddle": "Si–Cl 3.04 Å", "log10_prefactor": 12.8}]}, {"dose": "SiHCl3", "sum": "48 SiHCl3(g) + 10 O* → 19 SiCl4(g) + 10 SiCl3OH(g) + 19 SiCl2* + 19 H2(g)", "steps": [{"step": "SiHCl3(g) → SiHCl3*", "times": "48", "rev-vdW-DF2": [-0.38, 0.0, 4.8, 4.8, 4.8], "r²SCAN+rVV10": [-0.41, 0.0, 4.8, 4.8, 4.8], "optB88-vdW": [-0.47, 0.0, 4.8, 4.8, 4.8], "RPBE": [0.36, 0.36, -2.3, -1.4, -0.7]}, {"step": "SiHCl3* → SiCl3* + H*", "times": "48", "rev-vdW-DF2": [-1.29, 0.08, 11.5, 11.7, 11.7], "r²SCAN+rVV10": [-1.29, 0.06, 11.7, 11.8, 11.8], "optB88-vdW": [-1.19, 0.11, 11.2, 11.4, 11.5], "RPBE": [-0.89, 0.22, 10.0, 10.4, 10.6], "bonds_at_the_saddle": "Si–H 1.55 Å", "log10_prefactor": 12.3}, {"step": "SiCl3* → SiCl2* + Cl*", "times": "19", "rev-vdW-DF2": [-0.82, 0.31, 9.6, 10.2, 10.6], "r²SCAN+rVV10": [-0.86, 0.33, 9.4, 10.0, 10.5], "optB88-vdW": [-0.83, 0.32, 9.5, 10.1, 10.5], "RPBE": [-0.8, 0.19, 10.9, 11.2, 11.5], "bonds_at_the_saddle": "Si–Cl 2.43 Å", "log10_prefactor": 12.9}, {"step": "SiCl3* + Cl* → SiCl4*", "times": "19", "rev-vdW-DF2": [1.62, 2.14, -9.8, -5.8, -3.0], "r²SCAN+rVV10": [1.55, 2.21, -10.5, -6.4, -3.5], "optB88-vdW": [1.54, 2.12, -9.6, -5.6, -2.9], "RPBE": [0.87, 1.73, -5.4, -2.2, 0.1], "bonds_at_the_saddle": "Si–Cl 2.23 Å", "log10_prefactor": 13.0}, {"step": "SiCl4* → SiCl4(g)", "times": "19", "rev-vdW-DF2": [0.4, 0.4, 12.0, 12.6, 12.9], "r²SCAN+rVV10": [0.43, 0.43, 11.8, 12.3, 12.7], "optB88-vdW": [0.51, 0.51, 10.8, 11.6, 12.1], "RPBE": [-0.22, 0.0, 13.0, 13.1, 13.1], "log10_prefactor": 16.1}, {"step": "2 H* → H2*", "times": "19", "note": "Its top is the highest of several saddles.", "rev-vdW-DF2": [1.01, 1.18, 2.1, 4.3, 6.0], "r²SCAN+rVV10": [1.17, 1.29, 0.9, 3.4, 5.2], "optB88-vdW": [0.96, 1.14, 2.5, 4.7, 6.3], "RPBE": [0.86, 1.11, 2.8, 5.0, 6.5], "bonds_at_the_saddle": "H–H 0.76 Å", "log10_prefactor": 14.8}, {"step": "H2* → H2(g)", "times": "19", "rev-vdW-DF2": [0.06, 0.06, 11.4, 11.4, 11.3], "r²SCAN+rVV10": [0.05, 0.05, 11.5, 11.4, 11.4], "optB88-vdW": [0.07, 0.07, 11.3, 11.2, 11.2], "RPBE": [-0.01, 0.0, 12.2, 12.0, 11.8], "log10_prefactor": 11.9}, {"step": "H* + O* → OH*", "times": "10", "rev-vdW-DF2": [0.72, 1.67, -4.2, -1.1, 1.0], "r²SCAN+rVV10": [0.75, 1.8, -5.5, -2.3, 0.1], "optB88-vdW": [0.72, 1.7, -4.5, -1.4, 0.8], "RPBE": [0.58, 1.67, -4.1, -1.1, 1.0], "bonds_at_the_saddle": "O–H 1.36 Å", "log10_prefactor": 13.6}, {"step": "SiCl3* + OH* → SiCl3OH*", "times": "10", "rev-vdW-DF2": [0.79, 1.48, -2.8, -0.1, 1.8], "r²SCAN+rVV10": [0.72, 1.42, -2.2, 0.4, 2.3], "optB88-vdW": [0.73, 1.47, -2.8, 0.0, 1.9], "RPBE": [0.16, 1.02, 2.1, 4.0, 5.3], "bonds_at_the_saddle": "O–Si 1.73 Å", "log10_prefactor": 12.9}, {"step": "SiCl3OH* → SiCl3OH(g)", "times": "10", "rev-vdW-DF2": [0.49, 0.49, 12.1, 12.9, 13.1], "r²SCAN+rVV10": [0.5, 0.5, 12.0, 12.8, 13.1], "optB88-vdW": [0.59, 0.59, 11.0, 12.0, 12.6], "RPBE": [-0.15, 0.0, 13.0, 13.1, 13.1], "log10_prefactor": 17.2}]}, {"dose": "H2", "sum": "10 Mo3Si(s) + 24 SiCl2* + 8 H2(g) → 6 Mo5Si3(s) + 16 SiHCl3(g)", "steps": [{"step": "H2(g) → H2*", "times": "8", "rev-vdW-DF2": [-0.06, 0.0, 5.8, 5.7, 5.7], "r²SCAN+rVV10": [-0.05, 0.0, 5.8, 5.7, 5.7], "optB88-vdW": [-0.07, 0.0, 5.8, 5.7, 5.7], "RPBE": [0.01, 0.01, 5.8, 5.7, 5.7]}, {"step": "H2* → 2 H*", "times": "8", "note": "Its top is the highest of several saddles.", "rev-vdW-DF2": [-1.01, 0.17, 9.3, 9.6, 9.8], "r²SCAN+rVV10": [-1.17, 0.12, 9.8, 10.1, 10.2], "optB88-vdW": [-0.96, 0.18, 9.2, 9.5, 9.8], "RPBE": [-0.86, 0.25, 8.5, 8.9, 9.2], "bonds_at_the_saddle": "H–H 0.76 Å", "log10_prefactor": 11.1}, {"step": "SiHCl3* → SiHCl3(g)", "times": "16", "rev-vdW-DF2": [0.38, 0.38, 12.2, 12.8, 13.1], "r²SCAN+rVV10": [0.41, 0.41, 12.0, 12.6, 12.9], "optB88-vdW": [0.47, 0.47, 11.3, 12.0, 12.5], "RPBE": [-0.36, 0.0, 13.0, 13.1, 13.1], "log10_prefactor": 16.1}, {"step": "SiCl3* + H* → SiHCl3*", "times": "16", "rev-vdW-DF2": [1.29, 1.37, -1.4, 1.2, 3.0], "r²SCAN+rVV10": [1.29, 1.35, -1.2, 1.4, 3.1], "optB88-vdW": [1.19, 1.3, -0.7, 1.8, 3.5], "RPBE": [0.89, 1.11, 1.4, 3.5, 4.9], "bonds_at_the_saddle": "Si–H 1.55 Å", "log10_prefactor": 13.2}, {"step": "SiCl2OH* → SiClOH* + Cl*", "times": "8", "rev-vdW-DF2": [-0.48, 0.51, 7.7, 8.7, 9.4], "r²SCAN+rVV10": [-0.46, 0.58, 7.0, 8.1, 8.8], "optB88-vdW": [-0.46, 0.53, 7.5, 8.5, 9.2], "RPBE": [-0.49, 0.36, 9.3, 10.0, 10.5], "bonds_at_the_saddle": "Si–Cl 2.34 Å", "log10_prefactor": 13.2}, {"step": "SiClOH* → SiOH* + Cl*", "times": "8", "rev-vdW-DF2": [-0.33, 0.73, 4.7, 6.1, 7.1], "r²SCAN+rVV10": [-0.34, 0.84, 3.6, 5.2, 6.3], "optB88-vdW": [-0.29, 0.76, 4.4, 5.8, 6.8], "RPBE": [-0.18, 0.88, 3.2, 4.8, 5.9], "bonds_at_the_saddle": "Si–Cl 2.96 Å", "log10_prefactor": 12.6}, {"step": "SiCl2* + Cl* → SiCl3*", "times": "16", "rev-vdW-DF2": [0.82, 1.13, 0.7, 2.8, 4.2], "r²SCAN+rVV10": [0.86, 1.19, 0.0, 2.3, 3.8], "optB88-vdW": [0.83, 1.15, 0.5, 2.6, 4.1], "RPBE": [0.8, 0.99, 2.1, 4.0, 5.2], "bonds_at_the_saddle": "Si–Cl 2.43 Å", "log10_prefactor": 12.7}, {"step": "SiOH* → OH* + Si*", "times": "8", "rev-vdW-DF2": [0.37, 1.06, 1.5, 3.5, 4.8], "r²SCAN+rVV10": [0.38, 1.2, 0.0, 2.2, 3.8], "optB88-vdW": [0.41, 1.05, 1.6, 3.5, 4.9], "RPBE": [0.47, 1.15, 0.5, 2.6, 4.1], "bonds_at_the_saddle": "O–Si 2.71 Å", "log10_prefactor": 12.7}, {"step": "SiCl2* + OH* → SiCl2OH*", "times": "8", "rev-vdW-DF2": [-0.04, 0.52, 7.5, 8.5, 9.1], "r²SCAN+rVV10": [-0.08, 0.55, 7.2, 8.3, 9.0], "optB88-vdW": [-0.04, 0.54, 7.3, 8.3, 9.0], "RPBE": [0.0, 0.43, 8.4, 9.2, 9.8], "bonds_at_the_saddle": "O–Si 2.45 Å", "log10_prefactor": 13.1}, {"step": "5/4 Mo3Si(s) + Si* → 3/4 Mo5Si3(s)", "times": "8", "reaction_energy_eV": {"rev-vdW-DF2": -0.93, "r²SCAN+rVV10": -1.01, "optB88-vdW": -0.9, "RPBE": -0.94}}]}]}, "competing_reactions": {"fastest_steps_of_each_reactant_and_ligand": {"MoO2Cl2*": [{"step": "MoO2Cl2* → MoO2Cl* + Cl*, with no saddle by assumption", "values": "as above"}, {"step": "MoO2Cl2* → MoOCl2* + O*", "rev-vdW-DF2": [-1.0, 0.25, 10.5, 10.9, 11.2], "r²SCAN+rVV10": [-1.06, 0.26, 10.3, 10.8, 11.1], "optB88-vdW": [-1.01, 0.18, 11.1, 11.5, 11.7], "RPBE": [-1.0, 0.02, 12.9, 12.9, 12.9], "bonds_at_the_saddle": "Mo–O 2.71 Å", "log10_prefactor": 13.1}, {"step": "MoO2Cl2* + Si* → MoO2Cl* + SiCl*", "rev-vdW-DF2": [-0.64, 0.53, 8.5, 9.5, 10.1], "r²SCAN+rVV10": [-0.62, 0.66, 7.0, 8.3, 9.1], "optB88-vdW": [-0.73, 0.4, 9.9, 10.6, 11.1], "RPBE": [-0.87, 0.12, 12.8, 13.1, 13.1], "bonds_at_the_saddle": "Mo–Cl 4.17 Å, Cl–Si 2.16 Å", "log10_prefactor": 14.1}, {"step": "MoO2Cl2* → MoO2Cl2(g)", "rev-vdW-DF2": [2.66, 2.66, -8.5, -3.7, -0.4], "r²SCAN+rVV10": [3.02, 3.02, -12.3, -6.9, -3.1], "optB88-vdW": [2.56, 2.56, -7.5, -2.9, 0.3], "RPBE": [0.7, 0.7, 12.4, 13.1, 13.1], "log10_prefactor": 19.7}], "SiHCl3*": [{"step": "SiHCl3* → SiHCl3(g)", "values": "as above"}, {"step": "SiHCl3* → SiCl3* + H*", "values": "as above"}, {"step": "SiHCl3* → SiHCl2* + Cl*", "rev-vdW-DF2": [-2.0, 0.32, 8.6, 9.2, 9.6], "r²SCAN+rVV10": [-2.05, 0.39, 7.9, 8.6, 9.1], "optB88-vdW": [-1.91, 0.4, 7.8, 8.5, 9.0], "RPBE": [-1.6, 0.69, 4.7, 5.9, 6.8], "bonds_at_the_saddle": "Si–Cl 2.28 Å", "log10_prefactor": 12.0}], "H2*": [{"step": "H2* → H2(g)", "values": "as above"}, {"step": "H2* → 2 H*", "values": "as above"}, {"step": "H2* + O* → OH* + H*", "note": "Its top is the highest of several saddles.", "rev-vdW-DF2": [-0.3, 0.9, 0.1, 1.7, 2.8], "r²SCAN+rVV10": [-0.42, 0.84, 0.8, 2.2, 3.2], "optB88-vdW": [-0.24, 0.99, -0.8, 0.9, 2.1], "RPBE": [-0.28, 1.06, -1.6, 0.3, 1.6], "bonds_at_the_saddle": "H–H 1.13 Å, H–O 1.17 Å", "log10_prefactor": 9.6}]}, "the_precursor_alone": {"about": "One dose and purge of the precursor on the clean face at 400 °C, in rev-vdW-DF2's simulation.", "gases_given_off_less_taken_up_per_nm2": {"MoO2Cl2(g)": -15, "MoOCl3(g)": 9.7, "MoCl4(g)": 0.076, "SiCl2(g)": 0.02, "MoOCl2(g)": 0.018}, "left_on_each_nm2": {"O*": 20, "SiCl2*": 0.14}, "one_of_its_routes": "1/12 Mo5Si3(s) + MoO2Cl2(g) → 1/4 Mo3Si(s) + 2/3 MoOCl3(g) + 4/3 O*", "steps": [{"step": "MoO2Cl2(g) → MoO2Cl2*", "values": "as above"}, {"step": "MoO2Cl2* → MoOCl2* + O*", "times": "2/3", "values": "as above"}, {"step": "MoO2Cl2* → MoO2Cl* + Cl*, with no saddle by assumption", "times": "1/3", "values": "as above"}, {"step": "MoO2Cl* → MoOCl* + O*", "times": "1/3", "values": "as above"}, {"step": "MoOCl* → MoO* + Cl*", "times": "1/3", "values": "as above"}, {"step": "MoOCl2* + Cl* → MoOCl3*", "times": "2/3", "rev-vdW-DF2": [0.74, 0.92, 3.3, 5.0, 6.2], "r²SCAN+rVV10": [0.8, 0.99, 2.6, 4.4, 5.7], "optB88-vdW": [0.72, 0.89, 3.7, 5.3, 6.5], "RPBE": [0.57, 0.72, 5.5, 6.8, 7.7], "bonds_at_the_saddle": "Mo–Cl 3.33 Å", "log10_prefactor": 13.1}, {"step": "MoOCl3* → MoOCl3(g)", "times": "2/3", "rev-vdW-DF2": [3.43, 3.43, -16.0, -9.8, -5.5], "r²SCAN+rVV10": [3.58, 3.58, -17.6, -11.2, -6.6], "optB88-vdW": [3.34, 3.34, -15.0, -9.0, -4.8], "RPBE": [1.63, 1.63, 3.2, 6.0, 8.0], "log10_prefactor": 20.3}, {"step": "MoO* → Mo(s) + O*, as at a kink, with no saddle by assumption", "times": "1/3", "values": "as above"}, {"step": "3/4 Mo5Si3(s) → 5/4 Mo3Si(s) + Si*", "times": "1/5", "values": "as above"}, {"step": "5/3 Mo(s) + Si* → 1/3 Mo5Si3(s)", "times": "1/5", "reaction_energy_eV": {"rev-vdW-DF2": -1.21, "r²SCAN+rVV10": -1.34, "optB88-vdW": -1.14, "RPBE": -1.21}}]}, "by_thermodynamics": {"about": "Each reactant's most favourable overall reaction by itself or with the film, whatever its rate, among the calculated solids and this network's gases, by rev-vdW-DF2's free energy at 300 °C.", "MoO2Cl2": {"reaction": "11/8 Mo5Si3(s) + MoO2Cl2(g) → 21/8 Mo3Si(s) + SiO2(s) + 1/2 SiCl4(g)", "electronic energy, and free energy at 200, 300 and 400 °C with each gas at 1 bar, in eV": {"rev-vdW-DF2": [-3.89, -3.12, -2.97, -2.83], "r²SCAN+rVV10": [-4.5, -3.73, -3.59, -3.44], "optB88-vdW": [-4.11, -3.34, -3.2, -3.05], "RPBE": [-2.76, -2.0, -1.85, -1.71]}, "agreement": "The functionals agree on the sign at 300 °C, where they differ by up to 1.74 eV, or 60% of its mean size."}, "SiHCl3": {"reaction": "0.03571 Mo5Si3(s) + SiHCl3(g) → 0.1786 MoSi2(s) + 3/4 SiCl4(g) + 1/2 H2(g)", "electronic energy, and free energy at 200, 300 and 400 °C with each gas at 1 bar, in eV": {"rev-vdW-DF2": [-0.14, -0.2, -0.21, -0.22], "r²SCAN+rVV10": [-0.15, -0.21, -0.22, -0.23], "optB88-vdW": [-0.09, -0.15, -0.16, -0.17], "RPBE": [-0.06, -0.12, -0.13, -0.14]}, "agreement": "The functionals agree on the sign at 300 °C, where they differ by up to 0.09 eV, or 50% of its mean size."}, "H2": "none"}, "decomposition_in_the_gas": {"method": "Single points in Gaussian bases in our DFT code, on PBE0-D3(BJ) structures, for the single steps that a search with the learned potential OrbMol-v2 found likeliest. Saddles have transition-state theory's rates, and bonds that break without one a ceiling, from rejoining at every collision. The rates are for 10 Pa of the vapour in 100 Pa of N2, and are forward ones alone, so less is lost where the products rejoin. Surfaces, chains and routes of several steps aren't counted, and can be far faster. Against 5 measured rates of silanes' and aluminium alkyls' eliminations at high pressure, the rates were off by a mean factor of 18.1 in ωB97M-V, 19.8 in PBE0-D3(BJ) and 86.0 in r²SCAN-D4. As free-energy barriers, in ωB97M-V, 8 differences between them of over 0.2 eV (0.68 on average) were 29% off, and 100% had the right sign. So ωB97M-V missed our pass mark (tenfold, with differences under 50% off and 85% right in sign). No transition metal's rate was checked, nor the slowing at low pressure. These rates aren't in the simulation.", "MoO2Cl2": {"fastest_at_400_°C": "MoO2Cl2 → MoO2Cl + Cl", "log10 of a ceiling on the calculated channels' forward rate per second at 200, 300 and 400 °C": {"ωB97M-V": [-27.8, -20.4, -15.4], "PBE0-D3(BJ)": [-28.8, -21.3, -16.1], "r²SCAN-D4": [-30.6, -22.7, -17.2], "ωB97M(2)": [-29.0, -21.4, -16.2], "CCSD(T)": [-27.8, -20.5, -15.4]}}, "SiHCl3": {"fastest_at_400_°C": "SiHCl3 → SiCl2 + HCl", "log10 of the calculated channels' forward rate per second at 200, 300 and 400 °C": {"ωB97M-V": [-18.0, -12.5, -8.6], "PBE0-D3(BJ)": [-16.2, -11.0, -7.4], "r²SCAN-D4": [-15.6, -10.5, -7.0], "ωB97M(2)": [-18.8, -13.1, -9.2], "CCSD(T)": [-18.4, -12.8, -8.9]}}, "H2": {"fastest_at_400_°C": "H2 → 2 H", "log10 of a ceiling on the calculated channels' forward rate per second at 200, 300 and 400 °C": {"ωB97M-V": [-39.8, -31.6, -25.8], "PBE0-D3(BJ)": [-38.0, -30.1, -24.5], "r²SCAN-D4": [-39.4, -31.3, -25.6], "ωB97M(2)": [-39.8, -31.6, -25.8], "CCSD(T)": [-40.2, -31.9, -26.1]}}}}, "simulated_growth": {"about": "Simulated every 25 °C. Growth is the metal's atoms a nm² in the last cycle, and counts from 0.15. It's unlimited, as in chemical vapour deposition, if it's over 30 or if a dose of the precursor by itself still deposits over a quarter as much after 200 to 1,900 s of it, on the shared steps, which lack any traps or routes that this cycle's add. That deposit may then still be changing, by tenfold or more. What one reactant deposits otherwise is named at about that share, and etching is a net loss of the metal. Such rates assume an endless supply of gas. Self-limited growth needn't be saturated, since the cycle may clear the residues that stop a reactant by itself. A window is where growth is self-limited, the metal's share of the deposit is within 9 at.% of the film's, the precursor doesn't go on depositing with its residues, and no foreign solid is named. One is named only if it's favoured at the end of every dose (in unlimited growth, of the precursor's), among the elements and the incomplete set of compounds, nearly all binary, that were calculated. The face also has to hold over one atom a nm² of each of its foreign elements, even if only in whole ligands, so a solid may be favoured within a window too. Of several, the one that gains most for each of its atoms is named, though another may be more stable. Where the cycles swing, and no solid passes that test in all of them, one that passes it in over half of them is named. All four functionals put every checked deposition from a halide, a carbonyl or RuO4 too far uphill, by about half of its enthalpy's mean size, so a lack of growth, or etching, may be false even where they agree.", "doubt": "MoOCl2 or SiO leaves as fast as its vapour pressure in the model allows at 550 to 650 °C in rev-vdW-DF2; 350 °C in r²SCAN+rVV10; 575 to 650 °C in optB88-vdW; 425 °C in RPBE. That rate is an upper bound, and the pressure can be several powers of ten off, so any etching, onset or end of growth there is unsure. Near or below the simulated amounts of O*, DFT's layers rebuild the face or react, so their saturation is unsure, and a real face may go on reacting.", "rev-vdW-DF2": {"outcomes": {"50 to 475 °C": "no growth of Mo5Si3, with solid SiO2 favoured", "500 to 650 °C": "etching; a dose converts or removes nearly all of the main solid within reach, so the amounts may depend on that assumed depth"}, "°C": [100, 150, 200, 250, 300, 350, 400], "Mo in a cycle": [0, 0, 0, 0, 0, 0, 0], "Si in a cycle": [0, 0, 0, 0, 0, 0, 0], "Mo from the precursor alone": [0, 0.0065, 0, 0, 0, 0, 0], "at_400_°C_where_the_cycles_give_no_growth": {"left_on_each_nm2": {"O*": 20}}}, "r²SCAN+rVV10": {"outcomes": {"50 to 550 °C": "no growth of Mo5Si3, with solid SiO2 favoured", "575 to 600 °C": "etching, with solid SiO2 favoured; a dose converts or removes nearly all of the main solid within reach, so the amounts may depend on that assumed depth", "625 to 650 °C": "etching; a dose converts or removes nearly all of the main solid within reach, so the amounts may depend on that assumed depth"}, "°C": [100, 150, 200, 250, 300, 350, 400], "Mo in a cycle": [0, 0, 0, 0, 0, 0, 0], "Si in a cycle": [0, 0, 0, 0, 0, 0.0051, 0], "Mo from the precursor alone": [0, 0.0062, 0.018, 0, 0, 0, 0], "still_changing_in_the_last_cycle": "350 °C", "at_400_°C_where_the_cycles_give_no_growth": {"left_on_each_nm2": {"O*": 20}}}, "optB88-vdW": {"outcomes": {"50 to 525 °C": "no growth of Mo5Si3, with solid SiO2 favoured", "550 to 650 °C": "etching; a dose converts or removes nearly all of the main solid within reach, so the amounts may depend on that assumed depth"}, "°C": [100, 150, 200, 250, 300, 350, 400], "Mo in a cycle": [0, 0, 0, 0, 0, 0, 0], "Si in a cycle": [0, 0, 0, 0, 0, 0, -0.014], "Mo from the precursor alone": [0, 0, 0, 0, 0, 0, 0], "where_the_film_loses_almost_only_Si,_which_can't_last": "400 °C", "at_400_°C_where_the_cycles_give_no_growth": {"left_on_each_nm2": {"O*": 20}, "most_limiting_step": "None was confirmed. Making SiCl3* + Cl* → SiCl4* ten times faster both ways raises the growth a few cycles later from -3.4e-07 to 4.3e-06, the most of 38 tried that pile up no residue, but that gain fades. Over the last 20 of 200 more cycles the mean growth is -1.7e-08 with that haste, and -2.2e-07 without. No other step was followed so long."}}, "RPBE": {"outcomes": {"50 to 450 °C": "no growth of Mo5Si3, with solid SiO2 favoured", "475 to 550 °C": "etching, with solid SiO2 favoured", "575 to 650 °C": "etching"}, "°C": [100, 150, 200, 250, 300, 350, 400], "Mo in a cycle": [0, 0, 0, 0, 0, -0.011, -0.043], "Si in a cycle": [0, 0, 0, 0, 0, -0.0066, -0.026], "Mo from the precursor alone": [0, 0, 0, 0, 0, 0, 0], "at_400_°C_where_the_cycles_give_no_growth": {"left_on_each_nm2": {"O*": 8.1}}}, "rev-vdW-DF2, if every adsorbate crowds every other": {"50 to 600 °C": "no growth of Mo5Si3, with solid SiO2 favoured", "625 to 650 °C": "no growth of Mo5Si3"}, "rev-vdW-DF2, if a metal atom can join or leave the film with one halogen, as at a kink": {"50 to 375 °C": "no growth of Mo5Si3, with solid SiO2 favoured", "400 to 475 °C": "etching, with solid SiO2 favoured; a dose converts or removes nearly all of the main solid within reach, so the amounts may depend on that assumed depth", "500 to 650 °C": "etching; a dose converts or removes nearly all of the main solid within reach, so the amounts may depend on that assumed depth"}}, "one_simulated_cycle": {"about": "Cycle 100 of rev-vdW-DF2's simulation at 400 °C, on each nm². Only the largest amounts are given.", "doses": [{"dose": "MoO2Cl2", "gases_given_off_less_taken_up": {}, "left_after_its_purge": {"O*": 20}, "change_in_solids": {}}, {"dose": "SiHCl3", "gases_given_off_less_taken_up": {"SiHCl3(g)": -55, "H2(g)": 27, "SiCl2(g)": 26, "SiCl4(g)": 26, "HCl(g)": 0.3, "Cl2(g)": 0.15}, "left_after_its_purge": {"O*": 20, "SiCl3*": 2.5, "SiCl2*": 0.19}, "change_in_solids": {"Mo(s)": 0.13, "Mo3Si(s)": -0.022}}, {"dose": "H2", "gases_given_off_less_taken_up": {"SiHCl3(g)": 2.6, "H2(g)": -1.3, "HCl(g)": 0.0092, "SiCl2(g)": 0.009, "SiH2Cl2(g)": 0.0056}, "left_after_its_purge": {"O*": 20}, "change_in_solids": {"Mo(s)": -0.13, "Mo3Si(s)": 0.022}}]}, "simulated_window_up_to_400_°C": {"rev-vdW-DF2": "none", "r²SCAN+rVV10": "none", "optB88-vdW": "none", "RPBE": "none", "agreement": "No functional has one.", "rev-vdW-DF2, if every adsorbate crowds every other": "none", "rev-vdW-DF2, if a metal atom can join or leave the film with one halogen, as at a kink": "none"}}